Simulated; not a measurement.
{"title": "Diffusion of Sb through TiB₂, by Ti vacancies", "series": ["Guests in TiB₂, on the Ti site", "Sb in conducting borides, oxides and phosphides, on a metal's site"], "method": "Plane-wave PAW DFT in our DFT code, in a neutral periodic cell of the ideal crystal, of fixed size, at 0 K, with no zero-point energy or spin–orbit coupling. The learned potential PET-OMat-S 1.0 proposed starting structures, and gives none of the values. r²SCAN relaxed them with quicker settings: a 2×2×2 k-mesh, a smearing of 0.2 eV, coarser grids, larger cores for a host's late metals, and plane waves that fade out around 390 eV. r²SCAN's energies are single points at those structures, on a 6×6×5 mesh (interpolated from a coarser one) with that cutoff at 390 eV and a search for lower electronic and magnetic states, and are extrapolated from a smearing of 0.1 eV to none. PBEsol, RPBE and optB86b-vdW gave single points on the coarse mesh, with spin only where r²SCAN has moments and with those structures stretched to each one's own lattice, and take r²SCAN's correction for the mesh.", "search": "The potential found 24 forms and tried 120 paths between them. r²SCAN then made 24 relaxations, screened the saddles that could matter by single points, and made 10 climbing-image elastic bands, from bent starts. No saddle's vibrations were calculated. The search allows one vacancy, within 5.5 Å of the guest, and at most one host atom on a wrong site, so it leaves out clusters of vacancies. This is diffusion through the perfect lattice, while in a real film grain boundaries are often much faster.", "definitions": "The migration barrier is the highest saddle of the lowest path found on which the guest can travel without end, over the defect's lowest form. The pair has to travel as a whole, so the vacancy must also get round the guest, or leave it and come back. A binding energy is positive where the two attract. The activation energies are the highest saddle over the lone guest on its site, with and without the cost of making the vacancy, and hold at low temperature while few guests are paired. But where a vacancy costs less than the binding energy, most guests on these sites are paired in equilibrium, so the one with equilibrium vacancies counts from the pair, and equals the migration barrier. Clusters aren't allowed for. A guest that prefers another sort of site has to pay that difference too. A removed host atom goes to a reservoir at either of two limits. Each is where the host meets that pure element (hexagonal close-packed Ti; α-rhombohedral B) or, if that comes first, where the other element's vacancies cost nothing. Each method has its own limits, which are named as in r²SCAN. These are outer bounds, which ignore antisites, the host's other compounds and any that the guest would form. A relaxation volume is by how much the defect would swell the crystal at a fixed shape (which the bulk modulus also assumes), and directions are on the conventional cell's three axes.", "known_errors": "Against measurements, the main method's activation energies with equilibrium vacancies, taken at a pure element's chemical potential or midway between the two and not at these records' narrower limits, were 51% off on average (2.25 eV, and at worst 101% too high, for Mo in MoSi₂) for 10 cases in TiC, ZrC, NbC, NiAl, MoSi₂, TiSi₂, CoSi₂ and TiN, and 9 were too high. That misses our mark for the values. The other functionals erred alike. The cell's size and the search's limits explain a part. The rest, which wasn't tested, is probably that real samples are off stoichiometry, and diffuse by clusters of defects or along boundaries. So diffusion in a real film may be many decades faster. The barrier wasn't checked apart from the other terms. In tests, a final mesh 1.6 times as dense moved 9 barriers by 0.01 eV on average (0.4% of their size, and 0.03 eV at most), and 21 vacancies' formation energies by 0.03 eV on average (1.4% of their size, and 0.13 eV at most). Cells of twice the size moved 14 barriers by 0.09 eV on average (3.0% of their size, and 0.39 eV at most), and 12 vacancies' formation energies by 0.07 eV on average (2.3% of their size, and 0.29 eV at most). VASP in our DFT code's place moved 7 barriers by 0.01 eV on average (0.3% of their size, and 0.02 eV at most), and 4 vacancies' formation energies by 0.01 eV on average (0.3% of their size, and 0.02 eV at most). The search can miss a lower path or form. Of 53 routes that a test searched again, twice as hard and with other potentials, 4 ended with a saddle or a resting form over 0.1 eV lower, and 2 with one that much higher, by up to 23% of the barrier. Binding energies are less sure in proportion. The denser mesh moved 7 of them by 0.03 eV on average (9% of their size, and 0.06 eV at most), and the larger cells moved 10 by 0.04 eV (10%, and 0.14 eV at most).", "doubts": ["Some of these results are doubtful; see the notes after them."], "host": {"name": "TiB₂", "structure": "AlB₂ type", "space_group": "P6/mmm (191)", "r²SCAN lattice constants, Å": [3.025, 3.025, 3.222], "r²SCAN bulk modulus, GPa": 263, "supercell": "192 sites, at least 12.1 Å from their images", "formation energy, eV per atom": {"r²SCAN": -1.12, "PBEsol": -1.13, "RPBE": -1.04, "optB86b-vdW": -1.1}, "r²SCAN mean Bader charges, e": {"Ti": 1.54, "B": -0.77}, "r²SCAN chemical potentials, in eV from the pure elements'": {"Ti-rich": {"Ti": 0.0, "B": -1.68}, "B-rich": {"Ti": -3.36, "B": 0.0}}}, "values": {"migration barrier, eV": {"r²SCAN": 5.32, "PBEsol": 5.53, "RPBE": 5.1, "optB86b-vdW": 5.28}, "vacancy's formation energy, eV": {"against pure Ti": {"r²SCAN": 5.19, "PBEsol": 5.6, "RPBE": 4.92, "optB86b-vdW": 5.27}, "Ti-rich": {"r²SCAN": 5.19, "PBEsol": 5.6, "RPBE": 4.92, "optB86b-vdW": 5.27}, "B-rich": {"r²SCAN": 1.82, "PBEsol": 2.21, "RPBE": 1.81, "optB86b-vdW": 1.98}}, "activation energy with equilibrium vacancies, eV": {"Ti-rich": {"r²SCAN": 9.57, "PBEsol": 10.23, "RPBE": 9.2, "optB86b-vdW": 9.7}, "B-rich": {"r²SCAN": 6.21, "PBEsol": 6.84, "RPBE": 6.1, "optB86b-vdW": 6.41}}, "binding energy of the lowest pair, eV": {"r²SCAN": 0.94, "PBEsol": 0.9, "RPBE": 0.82, "optB86b-vdW": 0.85}, "activation energy at a fixed concentration of vacancies, eV": {"r²SCAN": 4.38, "PBEsol": 4.63, "RPBE": 4.28, "optB86b-vdW": 4.42}, "r²SCAN binding energy of a pair 5.24 Å apart, partly with the quicker settings, eV": 0.18, "the path's highest hop that moves the guest": {"in which": "the guest moves 2.54 Å", "its top over the lowest pair, eV": {"r²SCAN": 0.96, "PBEsol": 1.09, "RPBE": 1.03, "optB86b-vdW": 0.98}}, "directions": "That barrier is for travel within the (0 0 1) plane or any equivalent. A vacancy that goes further than 5.5 Å from the guest wasn't tried, and might open more directions at that barrier.", "migration barrier in all three dimensions (an upper bound), eV": {"r²SCAN": 9.07, "PBEsol": 9.11, "RPBE": 8.55, "optB86b-vdW": 8.88}, "agreement": "r²SCAN, PBEsol, RPBE and optB86b-vdW put the migration barrier from 5.10 to 5.53 eV, a spread of 8% of r²SCAN's value."}, "rates": {"about": "Each is log₁₀ of a rate in s⁻¹, as ν exp(−E/kT) with that functional's energy. ν is 7.7 THz, the frequency in a sine-shaped well of the limiting hop's r²SCAN height, length and mass. That leaves out the entropy and the number of equivalent hops, which can add two or more decades, and an error of 0.1 eV is 0.75 decades at 400 °C.", "one pair's passages over the highest saddle": {"100 °C": {"r²SCAN": -59.0, "PBEsol": -61.8, "RPBE": -56.0, "optB86b-vdW": -58.4}, "400 °C": {"r²SCAN": -27.0, "PBEsol": -28.5, "RPBE": -25.3, "optB86b-vdW": -26.6}, "800 °C": {"r²SCAN": -12.1, "PBEsol": -13.1, "RPBE": -11.1, "optB86b-vdW": -11.9}}}, "the lowest form, in r²SCAN": {"form": "The guest is on a site of Ti, 0.24 Å from its centre. Empty site: Ti (2.8 Å from the guest).", "guest's nearest atoms' distances, Å": {"B": [2.34, 2.34, 2.34, 2.34, 2.49, 2.49, 2.49, 2.49, 2.59, 2.59, 2.59, 2.6], "Ti": [2.9, 2.9]}, "guest's Bader charge, e": 1.11, "guest's Bader volume, Å³": 14.2, "guest's moment, μB": 0.0, "relaxation volume, Å³": 5.4, "atoms around the guest (x y z from it, Å)": "B 1.29 -0.89 -1.73; B 1.29 -0.89 1.74; B 1.29 0.89 -1.73; B 1.29 0.89 1.74; B -0.25 -1.77 -1.73; B -0.25 -1.77 1.73; B -0.25 1.77 -1.73; B -0.25 1.77 1.73; B -1.75 -0.88 -1.70; B -1.75 -0.88 1.70; B -1.75 0.88 -1.70; B -1.75 0.88 1.70; Ti 1.27 -2.60 0.00; Ti 1.27 2.60 0.00; Ti -1.74 -2.61 0.00; Ti -1.74 2.61 0.00; Ti -3.23 0.00 0.00; Ti -0.25 0.00 -3.29; Ti -0.25 0.00 3.29"}, "the highest saddle, in r²SCAN": {"on a hop in which": "an atom of Ti moves 3.0 Å", "that atom's nearest atoms' distances, Å": {"B": [2.05, 2.05, 2.21, 2.22, 2.6, 2.6, 2.6, 2.6], "Sb": [2.49]}, "guest's nearest atoms' distances, Å": {"B": [2.3, 2.3, 2.39, 2.39, 2.39, 2.39, 2.58, 2.58, 2.58, 2.58, 2.87, 2.87], "Ti": [2.49, 2.79, 2.79]}, "guest's Bader charge, e": 0.76, "guest's Bader volume, Å³": 14.1, "guest's moment, μB": 0.0, "relaxation volume, Å³": 13.0, "atoms around the guest (x y z from it, Å)": "B -1.29 0.74 -1.76; B -1.29 0.74 1.76; B -1.26 -1.05 -1.74; B 0.28 1.62 -1.74; B -1.26 -1.05 1.74; B 0.28 1.62 1.74; Ti 2.16 -1.24 0.00; B 0.31 -1.91 1.71; B 1.80 0.69 1.71; B 0.31 -1.91 -1.71; B 1.81 0.69 -1.71; Ti -2.78 -0.15 0.00; Ti -1.26 2.49 0.00; B 1.79 -1.03 -2.00; B 1.79 -1.03 2.00; Ti -1.21 -2.76 0.00; Ti 1.79 2.43 0.00; Ti 0.24 -0.14 -3.33; Ti 0.24 -0.14 3.33"}, "path": {"about": "Energies here are r²SCAN's with the quicker settings, over form A, which is the lowest with the final ones. These hops can be repeated without end, and each round advances the guest by 1.51 Å along [0 1 0] on average.", "forms": {"A": {"energy, eV": 0.0, "form": "The guest is on a site of Ti, 0.24 Å from its centre. Empty site: Ti (2.8 Å from the guest)."}}, "hops": [{"from": "A", "to": "A", "in which": "an atom of Ti moves 3.0 Å", "top, eV": 5.27}, {"from": "A", "to": "A", "in which": "the guest moves 2.54 Å", "top, eV": 0.98}]}, "notes_on_the_results": {"doubts": ["A host atom's hop limits the path, and atoms can take wrong sites well under its top. Cycles with two host atoms on wrong sites weren't tried, so the barrier is an upper bound."]}, "run_times": ["r²SCAN relaxation of the perfect supercell, in our DFT code (192 atoms): 76 s on 16 vCPUs (AMD EPYC).", "r²SCAN single points at the full cutoff, on the fine mesh with a search for lower electronic states, and on the coarse mesh, in our DFT code, 2 runs (191 to 192 atoms): 804 to 831 s each on 16 vCPUs (AMD EPYC, Intel Xeon).", "single points in PBEsol, RPBE, optB86b-vdW, in our DFT code, 2 runs (191 to 192 atoms): 163 to 170 s each on 8 vCPUs (AMD EPYC).", "relaxations of a reference crystal or molecule in each functional, in our DFT code, 8 runs (2 to 36 atoms): 6 to 56 s each on 8 vCPUs (AMD EPYC).", "a search for forms and paths with the learned potential PET-OMat-S 1.0, which only proposes structures (191 atoms): 3,188 s on 8 vCPUs (AMD EPYC).", "a stretch of the search for the lowest path, which is many r²SCAN relaxations and elastic bands, in our DFT code (191 atoms): 372 s on one H100.", "r²SCAN single points at the full cutoff, on the fine mesh with a search for lower electronic states, and on the coarse mesh, in our DFT code, 5 runs (191 to 192 atoms): 29 to 35 s each on one H100.", "single points in PBEsol, RPBE, optB86b-vdW, in our DFT code, 2 runs (191 to 192 atoms): 10 to 27 s each on one H100.", "a search for single sites' forms with the learned potential PET-OMat-S 1.0, which only proposes structures, 2 runs (191 to 192 atoms): 105 to 612 s each on 4 vCPUs (AMD EPYC).", "r²SCAN relaxations of one site, in our DFT code, 2 runs (191 to 192 atoms): 74 to 105 s each on 8 vCPUs (AMD EPYC, AMD EPYC 9755)."]}